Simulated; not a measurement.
{"material": "amorphous SiO₂/largely crystalline HfO₂ with an oxide layer of Ti, at 3.6×10¹⁴ cations/cm²", "family": "thinner and thicker dipole layers between amorphous silica and largely crystalline hafnia", "design": {"dopant": "Ti", "codopant": null, "share": 50, "cations": 4}, "added_cations_1e14_per_cm2": {"Ti": 3.63}, "method": "Learned potentials made this structure. NEP89 quenched the two films, and PET-MAD relaxed them, and then, with every mass set to 25 u, melted the middle of the stack at 5000 K, held it at 3200 K for 4.5 ps, cooled it to 1400 K in 9 ps and then to 100 K, and relaxed it. r²SCAN at 500 eV (PAW, Γ point, dipole correction) then relaxed it for up to 12 steps, towards 0.12 eV/Å. Atoms tagged 0 stayed where the potentials put them, and those tagged 2 moved as one body. The undoped stacks' and crystalline oxides' values were calculated beforehand in the DFT code, with the same PAW files. A threshold shift is the vacuum step of a blank, which is the same stack with a layer of HfO₂, less this stack's. The blank's layer has as many cations as this one. What HSE06 adds to the blank is taken from a blank with eight. No cell was tested for whether bonds still join the silica to the hafnia.", "check_against_measurements": "At this dose the method failed its check. With La, Al and Y, mean shifts from the blank were 0.165 V off, where predicting no shift gives 0.166, though the three came out in the measured order. From the stack with no layer, which wasn't the check's zero, they were 0.05 V off. The measured values were interpolated or scaled from other doses, and the other elements and quantities are unchecked at this one. Measured with Ti alone, in other stacks: about +0.25 V for 1 nm of its oxide (Maeng et al., Applied Physics Letters 96, 082905, 2010).", "limits": "There is no silicon channel, gate metal or fixed charge, and the layer was put at the interface by hand. The potentials have no explicit long-range electrostatics. PET-MAD's energies favour large dipoles more than r²SCAN's do, so it probably exaggerates differences between layers. The slab's free faces can set its gap. The melt's height is fixed by an assumed volume for each oxide, which the added thickness mostly repeats.", "note": "This is one small glass. Its step scatters from glass to glass by 0.6 to 1.2 V, depending on the layer, so only the mean of many is a prediction. A state's shares are as the DFT code divides it among the atoms, and another division would give other shares.", "zero_of_the_shifts": "The blank only adds HfO₂ to HfO₂, which should shift nothing, yet its vacuum step lies 0.21 ± 0.05 V from that of the stack with no layer, for an unknown cause. So the zero of these shifts is unsure by about that much, and those from the blank were mostly more negative than the measured ones. This layer's mean shift is negative from the blank and positive from the stack with no layer, so the calculation doesn't show which way it moves a threshold.", "threshold_shift_of_all_cells_V": {"mean": -0.083, "standard_error": 0.065, "cells": 126, "mean_from_the_stack_with_no_layer": 0.122}, "r2SCAN": {"vacuum_step_hafnia_less_silica_eV": -2.787, "slab_gap_eV": 3.341, "highest_filled_state_shares": {"Si": 0.02, "O": 0.95, "Hf": 0.01, "Ti": 0.01}, "lowest_empty_state_shares": {"Si": 0.0, "O": 0.2, "Hf": 0.04, "Ti": 0.75}, "threshold_shift_V": 0.814, "largest_force_left_eV_per_angstrom": 0.108, "dopants": {"Ti": {"effective_coordination_number": 4.01, "oxygen_bond_angstrom": 1.847, "share_of_its_oxygens_on_Si": 0.41, "share_of_its_oxygens_on_Hf": 0.65}}, "Si_O_Si_bridges": 38, "oxygens_on_one_Si": 20, "O_O_bonds": 0}, "structure_from_the_learned_potentials": {"cell_angstrom": [10.5, 10.5, 28.0], "elements": "Si O O O O O Si Si Si O O Si O O O O Si O Si O O Si Si O O O Si O O Si O O Si Si O Si O Si O O Si Si Si O O O O O Si O O O O O O O O O Si O O O Si O Si O Si O O O Si O Hf Hf Hf O O O O O O O O O O O O Hf Hf Hf O O Hf Hf Hf O Hf Hf O Hf Hf O O O O O Hf O O O Hf Hf O Hf O O O Hf O Hf O O O O O O O O Hf O O O O O O Hf Hf Hf O Hf O O O O Ti Ti O O O O O O O Ti Ti O", "tags": "111000101110100101011000000101000111100011001001010100101011011010010101222211222112211111121122212121211122111121112212211112222212212122211122111111111111", "positions_angstrom": [[7.134, 7.303, 13.442], [7.516, 6.734, 11.959], [4.493, 0.625, 10.107], [1.648, 9.165, 5.708], [3.771, 7.743, 5.33], [7.476, 1.032, 5.971], [9.744, 0.576, 18.235], [8.667, 5.42, 8.385], [4.072, 8.155, 13.181], [8.868, 2.237, 12.316], [1.326, 6.144, 10.916], [5.131, 8.196, 6.117], [0.268, 3.123, 13.818], [7.151, 5.95, 8.265], [3.136, 3.356, 7.274], [4.116, 9.609, 12.486], [9.757, 3.975, 6.362], [7.157, 6.123, 14.554], [4.71, 3.02, 7.246], [8.273, 0.368, 17.639], [2.155, 4.225, 9.47], [0.182, 9.459, 6.324], [2.316, 7.725, 6.027], [6.136, 0.165, 7.994], [9.752, 8.157, 5.987], [8.655, 4.036, 7.551], [6.038, 0.501, 6.434], [2.021, 0.755, 11.816], [9.465, 2.635, 5.557], [3.171, 4.297, 13.774], [4.958, 1.707, 6.308], [1.26, 6.576, 5.608], [10.224, 6.617, 6.172], [2.269, 7.446, 11.09], [9.665, 5.25, 15.492], [1.678, 4.558, 10.982], [3.283, 7.078, 12.295], [5.891, 5.716, 7.276], [1.317, 1.88, 8.575], [0.708, 3.971, 7.079], [5.69, 1.239, 9.182], [8.078, 5.291, 11.456], [0.189, 0.71, 8.734], [9.818, 6.382, 7.744], [6.945, 4.147, 11.51], [0.458, 9.828, 7.9], [9.933, 0.17, 5.609], [2.756, 4.353, 12.206], [9.016, 1.282, 6.325], [6.468, 2.404, 18.345], [6.062, 6.858, 6.102], [10.215, 10.219, 12.835], [9.345, 1.273, 7.946], [4.539, 5.926, 8.167], [3.386, 7.678, 9.932], [2.402, 7.455, 7.637], [5.568, 7.742, 13.487], [9.585, 5.311, 5.434], [0.731, 10.247, 11.602], [0.472, 3.522, 11.228], [4.741, 8.423, 7.688], [6.998, 1.526, 10.044], [2.814, 8.741, 15.884], [5.104, 2.772, 8.79], [9.94, 3.408, 12.48], [5.697, 9.625, 5.611], [1.774, 3.389, 8.144], [8.091, 8.515, 13.874], [5.662, 4.224, 6.676], [6.334, 2.912, 15.453], [3.788, 7.325, 8.444], [10.477, 0.302, 10.263], [4.45, 4.519, 22.23], [7.95, 9.772, 22.248], [6.2, 1.855, 21.133], [7.95, 0.74, 20.855], [2.697, 7.376, 18.978], [4.754, 4.452, 14.096], [6.202, 8.477, 22.617], [4.451, 3.266, 20.645], [7.954, 8.521, 20.662], [7.501, 4.926, 17.125], [9.23, 4.866, 12.534], [6.198, 5.667, 22.662], [6.197, 0.421, 22.669], [5.245, 0.618, 15.158], [2.748, 4.704, 18.742], [0.719, 4.133, 15.386], [2.789, 6.18, 17.311], [6.104, 4.918, 15.606], [6.163, 7.675, 19.048], [4.45, 0.739, 20.848], [9.268, 6.059, 17.241], [0.842, 3.756, 18.639], [4.45, 9.774, 22.245], [0.95, 0.74, 20.848], [0.95, 4.521, 22.235], [6.958, 2.158, 11.854], [4.453, 8.519, 20.661], [4.51, 8.813, 18.568], [7.949, 4.519, 22.233], [7.158, 0.26, 12.561], [2.7, 0.423, 22.666], [4.093, 2.283, 16.878], [2.775, 10.321, 15.84], [1.076, 2.749, 16.885], [2.702, 7.109, 21.142], [9.697, 3.227, 22.608], [3.064, 8.169, 14.437], [4.944, 1.936, 12.719], [4.412, 3.556, 18.473], [0.946, 8.748, 18.571], [9.703, 8.48, 22.618], [7.732, 8.933, 18.508], [9.428, 4.54, 18.687], [8.082, 0.698, 15.143], [7.951, 5.995, 20.85], [9.7, 1.858, 21.137], [4.016, 7.967, 16.778], [9.702, 7.11, 21.143], [2.702, 5.668, 22.663], [2.653, 2.204, 19.04], [9.921, 1.995, 18.976], [9.686, 9.768, 19.213], [10.068, 7.253, 18.888], [2.702, 3.228, 22.6], [0.946, 3.267, 20.651], [9.701, 0.423, 22.67], [2.7, 1.856, 21.131], [7.95, 3.268, 20.648], [2.918, 2.773, 14.391], [9.7, 5.668, 22.663], [0.952, 5.992, 20.849], [2.799, 9.979, 18.542], [0.951, 8.518, 20.661], [6.69, 1.085, 16.474], [0.95, 9.774, 22.244], [6.201, 7.11, 21.141], [6.199, 3.225, 22.602], [2.43, 1.142, 17.275], [4.531, 5.114, 16.946], [1.365, 8.759, 11.302], [4.452, 5.992, 20.844], [2.7, 8.48, 22.615], [4.699, 2.213, 14.634], [8.479, 10.286, 13.591], [8.843, 5.346, 9.997], [8.26, 7.798, 17.075], [5.968, 10.001, 17.859], [1.552, 7.986, 16.662], [0.54, 0.108, 17.39], [6.011, 4.717, 19.249], [2.312, 5.247, 14.828], [7.474, 3.933, 18.77], [3.818, 0.688, 11.781], [0.919, 5.381, 17.268]]}, "structure_after_r2SCAN": {"cell_angstrom": [10.5, 10.5, 28.0], "elements": "Si O O O O O Si Si Si O O Si O O O O Si O Si O O Si Si O O O Si O O Si O O Si Si O Si O Si O O Si Si Si O O O O O Si O O O O O O O O O Si O O O Si O Si O Si O O O Si O Hf Hf Hf O O O O O O O O O O O O Hf Hf Hf O O Hf Hf Hf O Hf Hf O Hf Hf O O O O O Hf O O O Hf Hf O Hf O O O Hf O Hf O O O O O O O O Hf O O O O O O Hf Hf Hf O Hf O O O O Ti Ti O O O O O O O Ti Ti O", "tags": "111000101110100101011000000101000111100011001001010100101011011010010101222211222112211111121122212121211122111121112212211112222212212122211122111111111111", "positions_angstrom": [[7.337, 7.337, 13.406], [7.591, 6.714, 11.93], [4.735, 0.67, 10.268], [1.648, 9.165, 5.708], [3.771, 7.743, 5.33], [7.476, 1.032, 5.971], [10.222, 0.974, 18.407], [8.667, 5.42, 8.385], [4.301, 8.318, 13.319], [9.111, 2.307, 12.405], [1.574, 6.142, 11.112], [5.131, 8.196, 6.117], [0.254, 3.336, 14.161], [7.151, 5.95, 8.265], [3.136, 3.356, 7.274], [4.268, 9.822, 12.736], [9.757, 3.975, 6.362], [7.375, 6.196, 14.561], [4.71, 3.02, 7.246], [8.768, 0.812, 17.769], [2.134, 4.219, 9.493], [0.182, 9.459, 6.324], [2.316, 7.725, 6.027], [6.136, 0.165, 7.994], [9.752, 8.157, 5.987], [8.655, 4.036, 7.551], [6.038, 0.501, 6.434], [2.208, 0.832, 11.743], [9.465, 2.635, 5.557], [3.518, 4.282, 13.688], [4.958, 1.707, 6.308], [1.26, 6.576, 5.608], [10.224, 6.617, 6.172], [2.442, 7.503, 11.186], [10.14, 5.803, 15.622], [1.94, 4.562, 11.061], [3.46, 7.302, 12.422], [5.891, 5.716, 7.276], [1.317, 1.88, 8.575], [0.708, 3.971, 7.079], [5.803, 1.282, 9.178], [8.199, 5.278, 11.463], [0.189, 0.71, 8.734], [9.818, 6.382, 7.744], [7.106, 4.101, 11.557], [0.458, 9.828, 7.9], [9.933, 0.17, 5.609], [3.233, 4.315, 12.081], [9.016, 1.282, 6.325], [6.841, 2.772, 18.663], [6.062, 6.858, 6.102], [10.483, 10.295, 12.871], [9.345, 1.273, 7.946], [4.539, 5.926, 8.167], [3.485, 7.649, 9.963], [2.402, 7.455, 7.637], [5.814, 7.89, 13.506], [9.585, 5.311, 5.434], [0.921, 10.312, 11.576], [0.799, 3.565, 11.586], [4.741, 8.423, 7.688], [7.176, 1.608, 9.926], [3.271, 9.021, 16.081], [5.104, 2.772, 8.79], [10.117, 3.518, 12.691], [5.697, 9.625, 5.611], [1.774, 3.389, 8.144], [8.402, 8.471, 13.789], [5.662, 4.224, 6.676], [6.821, 3.061, 15.526], [3.788, 7.325, 8.444], [10.561, 0.315, 10.283], [4.949, 4.936, 22.419], [8.449, 10.189, 22.438], [6.699, 2.272, 21.323], [8.449, 1.157, 21.045], [3.205, 7.788, 19.216], [5.057, 4.479, 14.241], [6.7, 8.895, 22.807], [4.95, 3.684, 20.834], [8.452, 8.938, 20.852], [7.951, 5.186, 17.21], [9.365, 4.946, 12.559], [6.697, 6.084, 22.852], [6.696, 0.838, 22.859], [5.627, 0.802, 15.297], [3.224, 5.086, 19.012], [1.034, 4.478, 15.493], [3.264, 6.539, 17.62], [6.468, 5.03, 15.741], [6.666, 8.085, 19.255], [4.949, 1.156, 21.037], [9.719, 6.432, 17.406], [1.333, 4.112, 18.79], [4.948, 10.191, 22.434], [1.448, 1.158, 21.038], [1.449, 4.938, 22.425], [7.251, 2.113, 11.784], [4.951, 8.936, 20.851], [4.998, 9.203, 18.756], [8.447, 4.936, 22.423], [7.466, 0.222, 12.517], [3.199, 0.841, 22.855], [4.565, 2.627, 17.031], [3.196, 10.596, 15.999], [1.573, 3.121, 17.016], [3.2, 7.526, 21.332], [10.195, 3.644, 22.798], [3.452, 8.277, 14.694], [5.339, 2.01, 12.754], [4.882, 3.875, 18.648], [1.429, 9.159, 18.768], [10.202, 8.897, 22.808], [8.222, 9.327, 18.689], [9.905, 4.91, 18.824], [8.386, 0.598, 15.193], [8.449, 6.412, 21.039], [10.198, 2.275, 21.327], [4.495, 8.313, 16.997], [10.2, 7.528, 21.333], [3.201, 6.085, 22.852], [3.125, 2.577, 19.196], [10.433, 2.38, 19.165], [10.144, 10.174, 19.396], [10.567, 7.647, 19.058], [3.2, 3.645, 22.79], [1.444, 3.684, 20.841], [10.2, 0.84, 22.859], [3.199, 2.274, 21.321], [8.448, 3.685, 20.838], [3.313, 2.739, 14.296], [10.199, 6.085, 22.853], [1.45, 6.409, 21.038], [3.313, 10.377, 18.709], [1.449, 8.935, 20.851], [7.147, 1.27, 16.502], [1.449, 10.191, 22.434], [6.7, 7.527, 21.331], [6.698, 3.643, 22.792], [2.919, 1.502, 17.393], [4.926, 5.405, 17.087], [1.518, 8.813, 11.303], [4.95, 6.41, 21.034], [3.199, 8.897, 22.805], [5.128, 2.356, 14.618], [8.756, 10.246, 13.586], [8.91, 5.317, 9.986], [8.705, 8.164, 17.271], [6.462, 10.357, 18.015], [2.022, 8.312, 16.92], [1.031, 0.483, 17.595], [6.484, 5.15, 19.37], [2.556, 5.269, 14.544], [7.913, 4.299, 18.924], [4.006, 0.842, 11.892], [1.43, 5.709, 17.388]]}, "run_times": ["melt and quench of 2 cells with the learned potential PET-MAD, 64 runs (156 atoms): 2,020 to 5,730 s each on 4 vCPUs (AMD EPYC, Intel Xeon).", "r²SCAN relaxation, 128 runs (156 atoms): 102 to 724 s each on 16 vCPUs (AMD EPYC, Intel Xeon).", "HSE06 single point, 4 runs (156 atoms): 364 to 575 s each on 16 vCPUs (AMD EPYC)."]}